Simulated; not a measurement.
{"formula": "Ba2CaPt7Al2", "space_group": "R-3m", "property": "optical response and colour of a metal", "method": {"name": "r²SCAN", "program": "dft", "known_error": "In our tests on 21 metals, its reflectance near 633 nm missed the measured one by 4 percentage points in the median, but by 19 to 28 in copper, TiN and AuAl₂, and in an earlier test by 38 in VN."}, "notes": ["The spectrum is that of independent particles, without local fields or spin–orbit coupling. The free electrons' damping isn't calculated, but taken as 0.1 eV. The transitions between bands are smeared by 0.1 eV, and their lifetimes, which would smooth peaks and dips, are left out.", "A reflectance is a flat surface's at normal incidence, and the colour is that of its mirror reflection in daylight. They and ε are means over polarisations. The film is free-standing and has that mean ε, and the sunlight is AM1.5G. The sphere is far smaller than the wavelength, and a value for a range is a mean over photon energy.", "The lowest plasmon is taken as the first energy at which ε₁ rises through zero with an ε₂ under 2, or under 5 if that zero is sharp. The strongest peak of energy loss can lie far higher. Over 8 eV ε₁ often grazes zero, so the plasmon can be many eV wide, and another zero could have counted. Its energy hasn't been tested against measurement."], "structure": {"cell": {"a": 5.635, "c": 25.797}, "sites": [["Ba", "6c", 0, 0, 0.1404], ["Ca", "3a", 0, 0, 0], ["Pt", "3b", 0, 0, 0.5], ["Pt", "18h", 0.1646, 0.8354, 0.4064], ["Al", "6c", 0, 0, 0.3321]], "relaxed_in": "r²SCAN", "starting_structure": "a guess, made by putting other elements into another crystal's structure, and relaxing or resizing it with learned potentials"}, "values": {"unscreened_plasma_energy_of_free_electrons_eV": 2.93, "least_unscreened_plasma_energy_over_polarisations_eV": 2.69, "polarisation_of_plasmon_and_onset": "along c", "lowest_plasmon_eV": 20.58, "interband_onset_eV": null, "reflectance_percent": {"450 nm": 52, "550 nm": 56, "633 nm": 56, "650 nm": 56}, "permittivity_at_633_nm": {"ε1": -2.7, "ε2": 17}, "interband_ε2": {"0.5 eV": 72, "0.75 eV": 49, "1 eV": 36, "1.25 eV": 34, "1.5 eV": 28, "2 eV": 17, "3 eV": 9.8, "5 eV": 6.2}, "plasmonic_quality_−ε1/ε2_at_633_nm": 0.16, "colour_CIELAB": {"L*": 79, "a*": -2, "b*": 4, "C*": 5}, "sunlight_absorbed_by_an_opaque_piece_percent": 41, "daylight_through_a_10_nm_film_percent": 27, "width_of_hyperbolic_range_eV": 0.0, "absorption_of_a_small_sphere_in_water_um2_per_um3": {"400 to 700 nm": 20, "700 to 1350 nm": 4.9}, "mean_interband_ε2_from_800_to_2500_nm": 42}, "ground_state": {"method": "r²SCAN", "program": "dft", "energy_above_hull_meV_per_atom": 5, "magnetic_order": "none"}, "notes_on_the_results": {"notes": ["The free electrons' plasma energy is 2.93 eV (2.7 across c and 3.4 along c). The plasmon is given for light polarised along c, where the crystal conducts best. That polarisation's ε₁ first rises through zero at 4.75 eV, but with an ε₂ of 5.2 that is too damped to count as a plasmon. The lowest zero that is sharp, or has little loss, is the plasmon at 20.58 eV.", "For light polarised along c, the ε₂ of the transitions between bands is already over 1 at 0.3 eV, the lowest energy that is looked at, so no onset is given. A clear window, in which it stays under 1 just above the plasmon, is looked for only where the plasmon lies under 5 eV.", "At 633 nm, by axis, ε is 1.2 + 18i across c and −10 + 16i along c. Depending on the polarisation, it reflects 50% across c and 66% along c, a contrast of 15 points by the unrounded values.", "The absorption of a small sphere of it in water has no strong, clear peak between 0.5 and 5 eV, but rises to 57 μm² per μm³ by 5 eV. The sphere's plasmon needs ε₁ near −3.5 and a small ε₂.", "From 5.12 eV to 7.51 eV, ε₁ is negative for one polarisation and positive for another, and that is the widest of several such stretches. But to count as hyperbolic it has to be larger in size than ε₂ in both, and no such range is 0.05 eV wide. Within that stretch it comes nearest at 6.16 eV, where ε is 0.85 + 5.4i across c and −1.1 + 4.6i along c."]}, "run_times": {"this_property": ["r²SCAN single point with independent-particle optics (12 atoms, 256 k-points, 201 bands, k·p interpolation between the k-points): 3.0 min on 4 vCPUs (AMD EPYC)."]}}